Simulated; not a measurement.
{"material": "amorphous SiO₂/largely crystalline HfO₂ with an oxide layer of 50% Cs and 50% Gd", "family": "dipole layers between amorphous silica and largely crystalline hafnia", "design": {"dopant": "Gd", "codopant": "Cs", "share": 50}, "added_cations_1e14_per_cm2": {"Cs": 3.63, "Gd": 3.63}, "method": "Learned potentials made this structure. NEP89 quenched the two films, and PET-MAD relaxed them, and then, with every mass set to 25 u, melted the middle of the stack at 5000 K, held it at 3200 K for 4.5 ps, cooled it to 1400 K in 9 ps and then to 100 K, and relaxed it. r²SCAN in VASP at 420 eV (PAW, Γ point, dipole correction) then relaxed it for up to 12 steps, towards 0.12 eV/Å. Atoms tagged 0 stayed where the potentials put them, and those tagged 2 moved as one body. A threshold shift is the vacuum step of a blank, which is the same stack with a layer of HfO₂, less this stack's. The learned potential is poor for open 4f shells, so it melted Y in place of Gd, and only the DFT relaxation tells the two apart. There Gd is trivalent, with its 4f electrons held in the core, so their levels are left out of the gap. Our DFT code has no PAW file of Eu, Gd or Yb with 4f in the core, so VASP calculated these cells. The undoped ones are our DFT code's.", "check_against_measurements": "This method missed its check: for six elements, differences between mean shifts were 0.32 V off, where 0.25 was allowed and predicting no change gives 0.44. That supports a large change's direction, and not its size. The other quantities are unchecked. No measured shift was compared for Cs. Measured with Gd alone, in other stacks: about −0.35 V from a cap of unknown dose, though +0.11 V without the gate's silicon overlayer (Caraveo-Frescas et al., Applied Physics Letters, 2012).", "limits": "There is no silicon channel, gate metal or fixed charge, and the layer was put at the interface by hand. The potentials have no explicit long-range electrostatics. PET-MAD's energies favour large dipoles more than r²SCAN's do, so it probably exaggerates differences between layers. The slab's free faces can set its gap. The melt's height is fixed by an assumed volume for each oxide, which the added thickness mostly repeats.", "note": "This is one small glass. Its step scatters from glass to glass by 0.6 to 1.2 V, depending on the layer, so only the mean of many is a prediction. A state's shares are of its weight inside VASP's PAW spheres, and another division would give other shares.", "zero_of_the_shifts": "The blank only adds HfO₂ to HfO₂, which should shift nothing, yet its vacuum step lies 0.26 ± 0.05 V from that of the stack with no layer, for an unknown cause. So the zero of these shifts is unsure by about that much, and those from the blank were mostly more negative than the measured ones.", "threshold_shift_of_all_cells_V": {"mean": -1.103, "standard_error": 0.09, "cells": 126, "mean_from_the_stack_with_no_layer": -0.842}, "r2SCAN": {"vacuum_step_hafnia_less_silica_eV": -0.475, "slab_gap_eV": 3.942, "highest_filled_state_shares": {"Si": 0.0, "O": 0.86, "Hf": 0.1, "Cs": 0.03, "Gd": 0.01}, "lowest_empty_state_shares": {"Si": 0.4, "O": 0.57, "Hf": 0.0, "Cs": 0.02, "Gd": 0.01}, "threshold_shift_V": -1.547, "largest_force_left_eV_per_angstrom": 0.088, "dopants": {"Cs": {"effective_coordination_number": 6.84, "oxygen_bond_angstrom": 3.188, "share_of_its_oxygens_on_Si": 0.77, "share_of_its_oxygens_on_Hf": 0.33}, "Gd": {"effective_coordination_number": 4.73, "oxygen_bond_angstrom": 2.252, "share_of_its_oxygens_on_Si": 0.62, "share_of_its_oxygens_on_Hf": 0.44}}, "Si_O_Si_bridges": 42, "oxygens_on_one_Si": 12, "O_O_bonds": 0}, "structure_from_the_learned_potentials": {"cell_angstrom": [10.5, 10.5, 30.0], "elements": "Si O Si O Si O Si Si O O O Si O Si O O O Si O O O O Si O Si O O O O Si O O O O O O Si Si Si Si Si O O O O O Si O O O O O O O O O Si O O O Si Si O O O Si O Si O O Si Si O O Hf Hf O O Hf O Hf O O O O Hf Hf O Hf O Hf O O Hf O O O O O Hf O Hf O O O O Hf O O O O Hf O O Hf O O Hf Hf O O Hf O Hf Hf O Hf O O O Hf O O O Hf O O O O O O Hf Hf O O Cs O O O O Cs O O Cs Gd Gd Gd O Gd Cs", "tags": "0101000011111101111111011001100100101110100001111000001000010100110100101212211221211221122211122111212111112212111122111222121212212212221212221111111111111111", "positions_angstrom": [[3.743, 9.258, 7.277], [5.248, 8.289, 13.88], [0.996, 9.025, 6.436], [4.826, 2.056, 11.207], [5.669, 6.847, 7.443], [3.729, 0.395, 7.491], [1.188, 6.043, 6.116], [9.689, 3.949, 5.885], [7.34, 9.29, 12.663], [4.504, 6.689, 11.225], [5.692, 0.426, 13.736], [8.751, 1.17, 9.323], [1.942, 7.382, 10.377], [1.397, 4.002, 10.924], [6.398, 7.084, 8.868], [8.145, 6.837, 13.235], [1.146, 9.77, 10.432], [5.476, 5.333, 11.191], [0.348, 4.635, 9.879], [8.998, 2.37, 10.367], [4.593, 4.477, 10.181], [0.411, 3.304, 12.024], [3.985, 4.706, 6.238], [7.292, 9.325, 15.285], [10.225, 10.013, 11.218], [5.349, 4.508, 5.312], [6.988, 3.467, 7.146], [8.356, 2.555, 12.901], [10.317, 0.846, 12.115], [10.188, 5.199, 8.551], [9.614, 4.097, 7.512], [9.009, 10.28, 10.131], [8.946, 6.193, 8.835], [3.477, 3.138, 6.476], [2.221, 5.192, 11.704], [4.702, 2.614, 8.558], [3.844, 7.567, 14.313], [8.34, 8.084, 12.273], [4.15, 2.941, 10.078], [4.295, 1.884, 7.173], [6.378, 9.536, 13.99], [2.595, 9.152, 6.128], [4.532, 5.652, 7.488], [8.241, 4.316, 5.18], [0.747, 9.041, 8.046], [2.482, 3.005, 10.223], [2.883, 6.685, 11.529], [8.023, 7.781, 10.704], [9.752, 4.781, 16.862], [8.18, 1.117, 6.141], [0.695, 7.567, 5.769], [9.844, 1.242, 8.151], [0.072, 10.287, 5.948], [0.232, 5.026, 5.299], [9.865, 8.727, 12.151], [2.716, 5.594, 5.713], [6.854, 4.629, 5.994], [5.634, 1.477, 6.361], [7.288, 1.22, 8.552], [2.838, 7.414, 12.995], [9.772, 1.103, 6.499], [9.569, 2.31, 11.928], [5.046, 8.304, 6.941], [3.22, 8.6, 8.67], [7.0, 5.399, 10.601], [7.661, 6.575, 9.733], [6.85, 6.189, 6.504], [1.714, 8.67, 9.367], [0.929, 5.877, 7.727], [10.278, 2.436, 5.701], [8.147, 4.9, 16.782], [7.044, 1.832, 7.056], [3.778, 8.251, 21.08], [3.032, 3.066, 22.808], [3.706, 6.538, 16.959], [1.784, 6.558, 24.394], [5.887, 4.813, 24.818], [7.276, 4.294, 18.049], [2.676, 10.331, 20.648], [0.637, 4.809, 24.82], [1.784, 3.06, 24.394], [3.984, 10.138, 19.123], [8.282, 3.06, 22.808], [5.281, 7.998, 17.477], [4.304, 4.884, 21.135], [9.696, 8.308, 23.29], [7.034, 3.061, 24.394], [7.491, 4.042, 15.517], [8.724, 3.103, 20.564], [0.64, 8.309, 24.814], [4.446, 8.312, 23.29], [5.561, 10.062, 23.004], [1.95, 4.515, 20.029], [3.18, 3.034, 20.658], [9.536, 1.287, 21.217], [0.639, 1.311, 24.817], [8.281, 6.564, 22.807], [9.608, 4.888, 21.246], [7.157, 4.54, 20.603], [0.412, 5.125, 18.582], [3.08, 4.814, 24.766], [5.627, 4.976, 19.287], [0.31, 6.557, 23.004], [9.993, 3.382, 19.111], [9.938, 8.38, 17.144], [9.271, 6.436, 19.002], [5.047, 8.352, 19.406], [9.176, 8.302, 21.058], [0.312, 3.061, 23.004], [3.03, 10.06, 22.806], [1.919, 1.618, 20.306], [9.697, 4.809, 23.291], [1.159, 6.877, 19.657], [7.317, 1.631, 20.118], [8.235, 10.289, 20.677], [6.118, 1.098, 17.53], [8.331, 1.314, 24.766], [1.783, 10.059, 24.391], [10.293, 8.35, 19.044], [1.154, 9.561, 19.768], [3.963, 6.513, 19.12], [9.697, 1.311, 23.29], [5.888, 1.311, 24.819], [7.032, 6.561, 24.393], [5.54, 1.06, 19.354], [3.081, 8.311, 24.764], [2.741, 6.335, 20.696], [3.08, 1.312, 24.759], [1.938, 5.634, 17.258], [8.328, 4.812, 24.762], [4.446, 4.812, 23.291], [6.499, 6.89, 19.774], [8.332, 8.311, 24.766], [8.28, 10.062, 22.809], [8.241, 6.335, 20.708], [5.56, 3.061, 23.006], [3.031, 6.561, 22.807], [5.889, 8.314, 24.817], [4.332, 1.294, 21.206], [0.308, 10.06, 23.004], [4.897, 4.966, 17.317], [4.448, 1.311, 23.288], [7.034, 10.061, 24.395], [5.56, 6.563, 23.003], [8.7, 9.712, 18.872], [2.332, 3.73, 14.524], [4.713, 3.019, 19.21], [4.977, 3.014, 14.723], [6.341, 9.72, 20.16], [4.384, 6.123, 14.912], [0.225, 7.052, 14.843], [5.7, 4.732, 12.65], [3.014, 8.035, 15.597], [9.491, 1.385, 16.948], [6.08, 2.412, 13.034], [7.676, 8.437, 17.118], [6.583, 5.792, 14.397], [7.66, 6.407, 16.345], [5.759, 3.025, 16.615], [5.464, 9.779, 10.482]]}, "structure_after_r2SCAN": {"cell_angstrom": [10.5, 10.5, 30.0], "elements": "Si O Si O Si O Si Si O O O Si O Si O O O Si O O O O Si O Si O O O O Si O O O O O O Si Si Si Si Si O O O O O Si O O O O O O O O O Si O O O Si Si O O O Si O Si O O Si Si O O Hf Hf O O Hf O Hf O O O O Hf Hf O Hf O Hf O O Hf O O O O O Hf O Hf O O O O Hf O O O O Hf O O Hf O O Hf Hf O O Hf O Hf Hf O Hf O O O Hf O O O Hf O O O O O O Hf Hf O O Cs O O O O Cs O O Cs Gd Gd Gd O Gd Cs", "tags": "0101000011111101111111011001100100101110100001111000001000010100110100101212211221211221122211122111212111112212111122111222121212212212221212221111111111111111", "positions_angstrom": [[3.743, 9.258, 7.277], [5.271, 8.294, 13.936], [0.996, 9.025, 6.436], [4.842, 2.12, 11.211], [5.669, 6.847, 7.443], [3.729, 0.395, 7.491], [1.188, 6.043, 6.116], [9.689, 3.949, 5.885], [7.345, 9.301, 12.695], [4.49, 6.73, 11.203], [5.596, 0.426, 13.611], [8.75, 1.166, 9.329], [1.938, 7.416, 10.4], [1.408, 4.022, 10.926], [6.398, 7.084, 8.868], [8.132, 6.841, 13.266], [1.132, 9.798, 10.424], [5.46, 5.371, 11.18], [0.349, 4.646, 9.882], [8.999, 2.357, 10.383], [4.592, 4.523, 10.143], [0.439, 3.288, 12.012], [3.985, 4.706, 6.238], [7.242, 9.531, 15.313], [10.212, 10.012, 11.227], [5.349, 4.508, 5.312], [6.988, 3.467, 7.146], [8.388, 2.624, 12.932], [10.278, 0.836, 12.143], [10.188, 5.199, 8.551], [9.614, 4.097, 7.512], [9.002, 10.273, 10.13], [8.946, 6.193, 8.835], [3.477, 3.138, 6.476], [2.223, 5.217, 11.713], [4.702, 2.614, 8.558], [3.82, 7.642, 14.355], [8.33, 8.082, 12.297], [4.157, 2.982, 10.073], [4.295, 1.884, 7.173], [6.349, 9.591, 13.99], [2.595, 9.152, 6.128], [4.532, 5.652, 7.488], [8.241, 4.316, 5.18], [0.747, 9.041, 8.046], [2.492, 3.04, 10.206], [2.878, 6.715, 11.551], [7.999, 7.778, 10.727], [9.744, 5.086, 17.023], [8.18, 1.117, 6.141], [0.695, 7.567, 5.769], [9.844, 1.242, 8.151], [0.072, 10.287, 5.948], [0.232, 5.026, 5.299], [9.859, 8.718, 12.149], [2.716, 5.594, 5.713], [6.854, 4.629, 5.994], [5.634, 1.477, 6.361], [7.288, 1.22, 8.552], [2.846, 7.454, 13.013], [9.772, 1.103, 6.499], [9.582, 2.322, 11.944], [5.046, 8.304, 6.941], [3.22, 8.6, 8.67], [6.992, 5.396, 10.596], [7.661, 6.576, 9.743], [6.85, 6.189, 6.504], [1.714, 8.688, 9.377], [0.929, 5.877, 7.727], [10.278, 2.436, 5.701], [8.139, 5.172, 16.93], [7.044, 1.832, 7.056], [3.753, 8.529, 21.176], [2.967, 3.359, 22.892], [3.672, 6.773, 17.064], [1.718, 6.851, 24.479], [5.821, 5.105, 24.903], [7.249, 4.592, 18.194], [2.639, 10.606, 20.744], [0.572, 5.102, 24.905], [1.719, 3.353, 24.479], [3.95, 10.41, 19.233], [8.216, 3.352, 22.893], [5.196, 8.259, 17.567], [4.257, 5.172, 21.227], [9.63, 8.601, 23.375], [6.968, 3.353, 24.479], [7.559, 4.224, 15.692], [8.656, 3.386, 20.673], [0.574, 8.602, 24.899], [4.381, 8.605, 23.374], [5.496, 10.355, 23.089], [1.924, 4.797, 20.139], [3.14, 3.313, 20.751], [9.476, 1.58, 21.313], [0.574, 1.604, 24.902], [8.215, 6.856, 22.892], [9.538, 5.181, 21.336], [7.096, 4.84, 20.718], [0.372, 5.404, 18.742], [3.015, 5.107, 24.851], [5.582, 5.266, 19.416], [0.244, 6.85, 23.089], [9.932, 3.664, 19.234], [9.917, 8.64, 17.25], [9.22, 6.735, 19.115], [4.995, 8.628, 19.495], [9.128, 8.591, 21.157], [0.246, 3.354, 23.088], [2.965, 10.352, 22.891], [1.903, 1.889, 20.389], [9.631, 5.101, 23.376], [1.103, 7.143, 19.786], [7.264, 1.909, 20.234], [8.189, 10.579, 20.772], [6.094, 1.306, 17.672], [8.266, 1.607, 24.85], [1.717, 10.352, 24.476], [10.247, 8.631, 19.155], [1.157, 9.798, 19.854], [3.907, 6.803, 19.212], [9.631, 1.604, 23.375], [5.823, 1.603, 24.904], [6.967, 6.854, 24.478], [5.497, 1.323, 19.492], [3.016, 8.603, 24.849], [2.699, 6.622, 20.793], [3.015, 1.605, 24.844], [1.919, 5.872, 17.407], [8.262, 5.104, 24.847], [4.381, 5.105, 23.376], [6.454, 7.173, 19.85], [8.266, 8.604, 24.851], [8.215, 10.355, 22.893], [8.185, 6.628, 20.807], [5.495, 3.354, 23.09], [2.966, 6.854, 22.892], [5.824, 8.606, 24.902], [4.29, 1.58, 21.305], [0.242, 10.352, 23.089], [4.884, 5.243, 17.437], [4.383, 1.603, 23.373], [6.969, 10.354, 24.48], [5.494, 6.856, 23.088], [8.701, 10.016, 18.982], [2.319, 3.814, 14.672], [4.683, 3.287, 19.312], [5.102, 3.218, 14.794], [6.314, 9.983, 20.232], [4.3, 6.208, 15.009], [0.182, 7.225, 14.979], [5.648, 4.8, 12.652], [3.004, 8.201, 15.611], [9.543, 1.656, 17.03], [6.098, 2.468, 13.076], [7.62, 8.702, 17.214], [6.52, 5.831, 14.472], [7.608, 6.642, 16.423], [5.76, 3.259, 16.778], [5.426, 9.822, 10.558]]}, "run_times": ["melt and quench of 2 cells with the learned potential PET-MAD, 64 runs (160 atoms): 2,176 to 5,678 s each on 4 vCPUs (AMD EPYC, Intel Xeon).", "r²SCAN relaxation in VASP, 126 runs (160 atoms): 1,190 to 7,216 s each on 16 vCPUs (AMD EPYC, Intel Xeon).", "HSE06 single point in VASP, 4 runs (160 atoms): 1,273 to 1,780 s each on 16 vCPUs (AMD EPYC, Intel Xeon)."]}